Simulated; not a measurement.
{"material": "amorphous SiO₂/largely crystalline HfO₂ with an oxide layer of 75% Tc and 25% Na", "family": "dipole layers between amorphous silica and largely crystalline hafnia", "design": {"dopant": "Na", "codopant": "Tc", "share": 75}, "added_cations_1e14_per_cm2": {"Na": 1.81, "Tc": 5.44}, "method": "Learned potentials made this structure. NEP89 quenched the two films, and PET-MAD relaxed them, and then, with every mass set to 25 u, melted the middle of the stack at 5000 K, held it at 3200 K for 4.5 ps, cooled it to 1400 K in 9 ps and then to 100 K, and relaxed it. r²SCAN at 500 eV (PAW, Γ point, dipole correction) then relaxed it for up to 12 steps, towards 0.12 eV/Å. Atoms tagged 0 stayed where the potentials put them, and those tagged 2 moved as one body. The undoped stacks' and crystalline oxides' values were calculated beforehand in the DFT code, with the same PAW files. A threshold shift is the vacuum step of a blank, which is the same stack with a layer of HfO₂, less this stack's. In trials with Tc alone, no chain of bonds joined the silica to the hafnia in 8 of 11 cells. The shift of such a cell is that of two separate faces with the oxide between them, and not of a bonded gate stack.", "check_against_measurements": "This method missed its check: for six elements, differences between mean shifts were 0.32 V off, where 0.25 was allowed and predicting no change gives 0.44. That supports a large change's direction, and not its size. The other quantities are unchecked. No measured shift was compared for Na. No measured shift was compared for Tc.", "limits": "There is no silicon channel, gate metal or fixed charge, and the layer was put at the interface by hand. The potentials have no explicit long-range electrostatics. PET-MAD's energies favour large dipoles more than r²SCAN's do, so it probably exaggerates differences between layers. The slab's free faces can set its gap. The melt's height is fixed by an assumed volume for each oxide, which the added thickness mostly repeats.", "note": "This is one small glass. Its step scatters from glass to glass by 0.6 to 1.2 V, depending on the layer, so only the mean of many is a prediction. A state's shares are as the DFT code divides it among the atoms, and another division would give other shares.", "zero_of_the_shifts": "The blank only adds HfO₂ to HfO₂, which should shift nothing, yet its vacuum step lies 0.26 ± 0.05 V from that of the stack with no layer, for an unknown cause. So the zero of these shifts is unsure by about that much, and those from the blank were mostly more negative than the measured ones.", "r2SCAN": {"vacuum_step_hafnia_less_silica_eV": 0.411, "slab_gap_eV": 1.571, "highest_filled_state_shares": {"O": 0.94, "Si": 0.0, "Hf": 0.06, "Na": 0.0, "Tc": 0.0}, "lowest_empty_state_shares": {"O": 0.51, "Si": 0.01, "Hf": 0.0, "Na": 0.0, "Tc": 0.49}, "threshold_shift_V": -2.051, "largest_force_left_eV_per_angstrom": 0.27, "dopants": {"Na": {"effective_coordination_number": 4.13, "oxygen_bond_angstrom": 2.418, "share_of_its_oxygens_on_Si": 0.0, "share_of_its_oxygens_on_Hf": 0.33}, "Tc": {"effective_coordination_number": 4.04, "oxygen_bond_angstrom": 1.73, "share_of_its_oxygens_on_Si": 0.08, "share_of_its_oxygens_on_Hf": 0.35}}, "Si_O_Si_bridges": 47, "oxygens_on_one_Si": 2, "O_O_bonds": 0}, "HSE06_on_that_structure": {"vacuum_step_hafnia_less_silica_eV": 0.37, "slab_gap_eV": 2.595}, "structure_from_the_learned_potentials": {"cell_angstrom": [10.5, 10.5, 31.0], "elements": "O O Si O Si O Si O O O O Si O Si O O Si O O O O O O Si O O O O Si O O O Si Si Si O O Si O O Si O Si O O Si Si O O Si O Si Si O Si Si O O O O O O O O O O O Si O O Si Si O O Hf Hf O O O Hf Hf O O O O Hf Hf O Hf O Hf Hf O O O O O O O Hf Hf O O O O O O O O O Hf Hf O O O Hf Hf O O Hf O Hf O O O O Hf O Hf Hf O Hf Hf O O O O O Hf O Hf O O O Na Tc O O O O Tc O O O O O O O O O O O O Na Tc Tc O O Tc Tc O O O O", "tags": "000011001110110101010000001100001000010110110011101011110100011001001010111221221112122122212111212211112111122112121222212221112221122212121221111111111111111111111111111111", "positions_angstrom": [[2.664, 7.051, 7.279], [5.564, 3.476, 7.751], [6.219, 0.589, 6.781], [2.446, 10.055, 8.691], [5.776, 3.677, 11.006], [6.504, 0.834, 10.439], [6.163, 3.412, 6.25], [1.375, 8.033, 5.247], [8.181, 9.131, 11.49], [6.977, 6.676, 9.858], [10.461, 7.942, 11.75], [8.824, 4.387, 7.068], [5.673, 5.24, 11.444], [6.554, 1.236, 12.034], [7.292, 1.156, 7.893], [0.658, 5.449, 11.011], [5.41, 6.345, 5.757], [4.28, 6.882, 9.708], [6.736, 7.254, 5.448], [10.42, 9.695, 9.856], [0.376, 8.959, 7.498], [8.032, 5.595, 7.748], [9.531, 3.603, 8.309], [0.558, 3.048, 8.331], [3.46, 4.846, 8.329], [6.916, 9.828, 6.046], [5.722, 2.615, 12.255], [7.03, 3.263, 9.994], [0.179, 8.973, 5.9], [4.008, 6.889, 5.063], [3.392, 2.081, 8.351], [5.607, 4.732, 5.433], [0.919, 3.861, 11.215], [7.649, 8.38, 6.238], [3.836, 6.4, 8.206], [9.908, 4.815, 5.928], [5.872, 1.86, 5.784], [9.806, 9.382, 11.331], [5.21, 6.528, 7.355], [1.484, 7.686, 9.634], [9.399, 1.649, 11.628], [7.77, 8.082, 7.849], [5.597, 6.678, 10.652], [9.534, 6.841, 9.507], [9.162, 8.438, 5.601], [3.307, 0.58, 7.729], [8.108, 6.82, 8.766], [10.169, 0.277, 12.102], [10.213, 3.02, 11.909], [0.934, 4.253, 5.822], [2.213, 3.737, 12.191], [4.21, 3.451, 8.615], [7.453, 1.731, 9.444], [6.14, 10.346, 12.751], [1.117, 9.125, 8.906], [6.801, 8.902, 12.329], [0.987, 2.714, 5.201], [4.434, 3.385, 10.191], [1.383, 4.032, 7.352], [1.86, 5.415, 5.189], [4.829, 0.07, 7.477], [1.185, 3.117, 9.806], [8.971, 1.542, 10.044], [2.594, 0.757, 6.274], [7.766, 3.491, 6.269], [8.051, 1.648, 12.524], [0.278, 0.039, 5.393], [2.464, 6.873, 5.659], [5.689, 7.971, 11.623], [0.528, 1.597, 7.582], [0.31, 6.938, 10.495], [1.073, 1.298, 6.052], [7.126, 1.338, 21.146], [3.006, 5.54, 14.35], [8.839, 8.513, 21.832], [2.464, 8.744, 25.517], [0.993, 8.747, 24.123], [7.645, 3.58, 22.145], [8.964, 8.755, 23.916], [2.466, 1.742, 25.516], [0.936, 7.142, 20.327], [4.639, 8.267, 20.018], [4.752, 7.066, 22.287], [1.318, 10.495, 25.937], [2.576, 6.107, 20.534], [2.465, 5.24, 25.514], [10.381, 3.493, 24.401], [10.159, 3.499, 22.21], [7.718, 5.246, 25.5], [3.763, 6.993, 25.886], [5.128, 6.994, 24.411], [3.456, 1.909, 21.841], [3.762, 10.493, 25.891], [8.822, 9.905, 17.916], [1.861, 8.83, 21.119], [7.81, 4.905, 16.572], [8.964, 1.744, 23.919], [3.999, 1.351, 17.256], [0.996, 5.243, 24.118], [5.126, 10.494, 24.413], [3.761, 5.121, 21.8], [0.849, 3.887, 14.7], [1.813, 0.915, 21.689], [5.276, 5.169, 20.37], [3.71, 8.748, 23.93], [7.055, 6.719, 18.771], [10.008, 3.991, 17.844], [4.456, 2.349, 20.039], [7.291, 9.095, 20.655], [6.24, 8.746, 24.117], [5.129, 3.493, 24.41], [8.957, 5.102, 21.688], [9.424, 1.119, 20.015], [6.242, 1.742, 24.124], [7.908, 4.346, 19.847], [10.383, 6.995, 24.399], [8.601, 5.597, 18.376], [9.015, 6.998, 25.869], [6.572, 10.492, 25.935], [7.717, 8.746, 25.502], [8.968, 5.246, 23.916], [6.326, 3.28, 20.594], [1.318, 3.494, 25.937], [9.013, 10.497, 25.879], [3.714, 1.741, 23.93], [10.256, 6.96, 22.227], [8.913, 1.91, 21.882], [9.966, 8.755, 20.2], [7.72, 1.743, 25.506], [10.38, 10.497, 24.403], [3.762, 3.49, 25.886], [6.145, 7.099, 20.428], [7.628, 0.209, 19.464], [6.242, 5.246, 24.116], [6.573, 3.498, 25.932], [1.32, 6.992, 25.932], [6.86, 2.407, 15.725], [9.013, 3.496, 25.872], [3.78, 8.874, 21.666], [3.714, 5.24, 23.93], [0.673, 0.022, 20.418], [0.996, 1.746, 24.121], [6.574, 6.996, 25.93], [4.634, 0.064, 22.26], [3.71, 5.588, 18.362], [10.343, 8.846, 17.624], [5.143, 4.172, 17.114], [1.259, 2.182, 19.245], [3.502, 0.116, 19.665], [5.027, 3.425, 22.291], [6.397, 4.037, 15.965], [6.48, 1.894, 18.83], [6.679, 9.904, 15.967], [7.682, 6.769, 21.784], [0.185, 9.13, 16.012], [0.617, 1.802, 16.576], [5.789, 10.097, 18.504], [9.83, 10.449, 22.245], [4.423, 8.919, 14.728], [5.898, 7.261, 16.284], [7.087, 8.167, 13.774], [0.862, 10.132, 18.409], [2.264, 3.968, 17.376], [8.612, 0.887, 16.019], [4.692, 0.959, 18.72], [0.926, 2.982, 17.758], [1.112, 7.66, 18.376], [5.907, 4.705, 14.501], [5.981, 8.556, 15.217], [2.386, 4.012, 14.024], [3.397, 2.848, 14.686], [9.333, 7.347, 17.526], [2.509, 3.63, 21.844], [9.942, 5.801, 19.949]]}, "structure_after_r2SCAN": {"cell_angstrom": [10.5, 10.5, 31.0], "elements": "O O Si O Si O Si O O O O Si O Si O O Si O O O O O O Si O O O O Si O O O Si Si Si O O Si O O Si O Si O O Si Si O O Si O Si Si O Si Si O O O O O O O O O O O Si O O Si Si O O Hf Hf O O O Hf Hf O O O O Hf Hf O Hf O Hf Hf O O O O O O O Hf Hf O O O O O O O O O Hf Hf O O O Hf Hf O O Hf O Hf O O O O Hf O Hf Hf O Hf Hf O O O O O Hf O Hf O O O Na Tc O O O O Tc O O O O O O O O O O O O Na Tc Tc O O Tc Tc O O O O", "tags": "000011001110110101010000001100001000010110110011101011110100011001001010111221221112122122212111212211112111122112121222212221112221122212121221111111111111111111111111111111", "positions_angstrom": [[2.664, 7.051, 7.279], [5.564, 3.476, 7.751], [6.219, 0.589, 6.781], [2.446, 10.055, 8.691], [5.78, 3.664, 11.007], [6.482, 0.825, 10.433], [6.163, 3.412, 6.25], [1.375, 8.033, 5.247], [8.168, 9.157, 11.435], [6.966, 6.674, 9.852], [10.446, 7.949, 11.738], [8.824, 4.387, 7.068], [5.68, 5.226, 11.442], [6.531, 1.215, 12.038], [7.292, 1.156, 7.893], [0.658, 5.444, 11.02], [5.41, 6.345, 5.757], [4.292, 6.882, 9.709], [6.736, 7.254, 5.448], [10.43, 9.706, 9.851], [0.376, 8.959, 7.498], [8.032, 5.595, 7.748], [9.531, 3.603, 8.309], [0.558, 3.048, 8.331], [3.46, 4.846, 8.329], [6.916, 9.828, 6.046], [5.702, 2.599, 12.244], [7.028, 3.251, 9.987], [0.179, 8.973, 5.9], [4.008, 6.889, 5.063], [3.392, 2.081, 8.351], [5.607, 4.732, 5.433], [0.913, 3.853, 11.231], [7.649, 8.38, 6.238], [3.836, 6.4, 8.206], [9.908, 4.815, 5.928], [5.872, 1.86, 5.784], [9.793, 9.39, 11.317], [5.21, 6.528, 7.355], [1.473, 7.68, 9.628], [9.383, 1.642, 11.632], [7.77, 8.082, 7.849], [5.602, 6.672, 10.676], [9.531, 6.834, 9.503], [9.162, 8.438, 5.601], [3.307, 0.58, 7.729], [8.103, 6.818, 8.772], [10.162, 0.276, 12.096], [10.196, 3.016, 11.905], [0.934, 4.253, 5.822], [2.206, 3.699, 12.2], [4.21, 3.451, 8.615], [7.445, 1.714, 9.455], [6.133, 10.324, 12.757], [1.116, 9.123, 8.909], [6.836, 8.899, 12.355], [0.987, 2.714, 5.201], [4.437, 3.388, 10.185], [1.383, 4.032, 7.352], [1.86, 5.415, 5.189], [4.829, 0.07, 7.477], [1.179, 3.124, 9.806], [8.966, 1.526, 10.041], [2.594, 0.757, 6.274], [7.766, 3.491, 6.269], [8.028, 1.641, 12.5], [0.278, 0.039, 5.393], [2.464, 6.873, 5.659], [5.726, 7.934, 11.682], [0.528, 1.597, 7.582], [0.301, 6.931, 10.502], [1.073, 1.298, 6.052], [7.544, 1.29, 21.879], [3.559, 5.361, 14.136], [9.255, 8.477, 22.539], [2.86, 8.711, 26.236], [1.389, 8.714, 24.843], [8.046, 3.538, 22.876], [9.36, 8.722, 24.636], [2.862, 1.71, 26.236], [1.342, 7.08, 21.017], [5.084, 8.306, 20.774], [5.157, 7.02, 22.996], [1.714, 10.463, 26.657], [2.973, 6.035, 21.238], [2.861, 5.208, 26.234], [10.777, 3.461, 25.121], [10.558, 3.471, 22.922], [8.114, 5.213, 26.22], [4.159, 6.96, 26.606], [5.524, 6.962, 25.13], [3.869, 1.87, 22.567], [4.157, 10.461, 26.611], [9.216, 9.868, 18.634], [2.277, 8.763, 21.786], [8.367, 4.727, 17.261], [9.36, 1.712, 24.638], [4.504, 1.495, 17.898], [1.392, 5.21, 24.838], [5.521, 10.462, 25.133], [4.162, 5.077, 22.519], [1.261, 4.061, 14.904], [2.276, 0.816, 22.354], [5.663, 5.117, 21.073], [4.106, 8.716, 24.65], [7.367, 6.606, 19.431], [10.446, 3.893, 18.714], [4.854, 2.284, 20.732], [7.73, 9.058, 21.33], [6.636, 8.713, 24.837], [5.525, 3.461, 25.13], [9.345, 5.066, 22.412], [9.845, 1.077, 20.725], [6.638, 1.71, 24.844], [8.296, 4.305, 20.582], [10.779, 6.962, 25.119], [8.97, 5.546, 19.113], [9.411, 6.965, 26.588], [6.968, 10.46, 26.655], [8.113, 8.713, 26.222], [9.364, 5.214, 24.635], [6.734, 3.23, 21.326], [1.714, 3.462, 26.657], [9.409, 10.465, 26.599], [4.11, 1.709, 24.65], [10.66, 6.93, 22.941], [9.328, 1.871, 22.6], [10.379, 8.696, 20.898], [8.115, 1.711, 26.226], [10.776, 10.465, 25.123], [4.158, 3.457, 26.606], [6.545, 7.071, 21.138], [8.03, 0.195, 20.168], [6.638, 5.213, 24.836], [6.969, 3.465, 26.651], [1.716, 6.959, 26.652], [7.422, 2.222, 16.452], [9.408, 3.463, 26.592], [4.17, 8.823, 22.416], [4.11, 5.208, 24.65], [1.082, -0.049, 21.116], [1.392, 1.713, 24.841], [6.97, 6.964, 26.65], [5.035, 0.016, 22.963], [4.212, 5.301, 19.111], [10.708, 8.778, 18.352], [5.618, 4.162, 17.452], [1.734, 2.03, 19.871], [3.889, 0.08, 20.14], [5.429, 3.388, 23.007], [7.014, 3.88, 16.519], [6.919, 1.913, 19.552], [7.688, 9.765, 16.115], [8.08, 6.745, 22.482], [0.525, 9.035, 16.724], [0.937, 1.819, 17.194], [6.268, 10.129, 19.043], [10.256, 10.406, 22.954], [5.129, 8.914, 15.543], [6.99, 7.106, 16.395], [7.306, 8.194, 13.755], [1.266, 10.042, 19.102], [2.65, 3.904, 18.032], [9.343, 0.791, 16.743], [5.131, 0.952, 19.349], [1.338, 2.9, 18.449], [1.49, 7.582, 19.074], [6.778, 4.436, 14.946], [6.751, 8.5, 15.502], [2.67, 3.94, 13.994], [3.581, 2.648, 14.537], [9.693, 7.286, 18.264], [2.916, 3.578, 22.556], [10.296, 5.79, 20.666]]}, "run_times": ["melt and quench of 2 cells with the learned potential PET-MAD, 64 runs (174 atoms): 2,402 to 5,936 s each on 4 vCPUs (AMD EPYC, Intel Xeon).", "r²SCAN relaxation, 128 runs (174 atoms): 200 to 1,229 s each on 16 vCPUs (AMD EPYC, Intel Xeon).", "HSE06 single point, 3 runs (174 atoms): 1,116 to 1,695 s each on 16 vCPUs (Intel Xeon)."]}